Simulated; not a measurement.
{"formula": "Y3InO6", "space_group": "Cmc2_1", "property": "elastic stiffness", "method": {"name": "r²SCAN, from the stresses under small strains with the atoms relaxed, at 0 K", "program": "dft", "known_error": "In our tests of r²SCAN on semiconductors and insulators without moments, the bulk modulus was typically 6% from the measured one (167 crystals), and the shear modulus 4%, mostly too high (57)."}, "notes": ["The remaining notes are on the crystal's structure and ground state.", "The gap in r²SCAN is typically 20 to 30% too narrow, by our tests."], "caution": "Some of these results are doubtful; see the notes after them.", "values": {"bulk_modulus_GPa": null, "shear_modulus_GPa": null, "young_modulus_GPa": null, "poisson_ratio": null, "elastically_stable": null, "elastic_constants_GPa": null, "density_g_per_cm3": 5.76}, "structure": {"cell": {"a": 8.9, "b": 11.124, "c": 5.56}, "sites": [["Y", "4a", 0, 0.1009, 0], ["Y", "8b", 0.1969, 0.3927, 0.0539], ["In", "4a", 0, 0.3209, 0.5692], ["O", "4a", 0, 0.2806, 0.2146], ["O", "4a", 0, 0.4756, 0.7862], ["O", "8b", 0.1608, 0.0187, 0.2756], ["O", "8b", 0.1637, 0.2349, 0.7743]], "relaxed_in": "r²SCAN", "starting_structure": "a calculated one from the Alexandria database"}, "ground_state": {"method": "r²SCAN", "program": "dft", "energy_above_hull_meV_per_atom": 57, "magnetic_order": "none"}, "notes_on_the_results": {"notes": ["A strain of about 1% moves atoms by up to 0.29 Å, too far for the stresses to be taken as linear in it, so there are no reliable elastic constants. The crystal is very soft along that motion, or unstable. Atoms of the site O2, counting that element's sites in the structure's order, move furthest, one of them roughly along c, under the strain ε₂ = −1%, ε₅ = +1.5% (x along a and y in the plane of a and b).", "A linear fit to the stresses all the same gives, in GPa, C₁₁ = 248, C₁₂ = 92.7, C₁₃ = 85.8, C₂₂ = 144, C₂₃ = 68.5, C₃₃ = 326, C₄₄ = 47.6, C₅₅ = 52.4, C₆₆ = 37.8 (atoms relaxed under strains of about 1%, x along a and y in the plane of a and b). Hill's mean of those gives a bulk modulus of 127 GPa and a shear modulus of 54.9 GPa. These numbers may be far off, and don't count as results.", "The remaining notes are on the crystal's structure and ground state.", "Another structure of this formula, one built by analogy in space group R-3, lies 49 meV per atom below the crystal."]}, "run_times": {"this_property": ["r²SCAN relaxation in a fixed cell for the elastic constants, 6 runs (20 atoms, 64 k-points): from 22 s to 32 s (both of those: 5 steps) on 16 vCPUs (AMD EPYC), summing to 2.7 min."]}}